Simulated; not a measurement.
{"property": "migration barrier of a dopant or an impurity", "host": "LaAlO3", "host_structure": "rhombohedral", "guest": "Ar", "defect": "interstitial Ar", "charge": 0, "unpaired_electrons": 0, "choice_of_charge": "Only this charge was tried. It needn't be the stable one at a given Fermi level.", "definition": "The highest point of the lowest path that was found on which the guest can travel without end in at least one direction, counted from the defect's lowest form (a form is a relaxed local minimum), at a fixed charge and spin. As for diffusion in equilibrium, the path needn't pass through that form, though a guest that starts there has to get out of it first. The guest may take a host atom's site while that atom stays beside it (within 3.3 Å for the lowest form, unless the path has a lower one, and about 4.7 Å on the way, or 0.3 Å more in the larger cell). It leaves out the energy to form the defect, and any trapping at others.", "method": "Plane-wave PAW DFT in our DFT code, on the host's r²SCAN lattice, with the supercell fixed and all atoms free. Forms were relaxed from many starts and joined by climbing-image elastic bands, in r²SCAN at 420 eV, in 80 sites with one mean-value k-point. The search then went on from its low forms and hops in 270 sites with the Γ point. In all it took 47 relaxations and 29 bands in r²SCAN. r²SCAN's barrier is from single points on the deciding structures, at 520 eV with one mean-value k-point. HSE06's adds to each of those the change from r²SCAN to HSE06 in the 80-site cell, where both relaxed the forms and the bands. HSE06 had no search of its own. The barrier has no spin polarisation. Single points at 420 eV, with the searches' k-points, then tested the lowest form and the highest saddle against r²SCAN's triplet and, if that lay under 2.5 eV above, against a start with opposite spins. Warnings about magnetism can come from those. There is no zero-point, thermal, spin–orbit or added dispersion term.", "known_errors": "Against measured barriers of interstitials, r²SCAN missed 13 in covalent semiconductors, mostly silicon, by 0.11 eV on average (at worst 0.75 too low); 5 of H, Li and He in TiO₂, SnO₂ and In₂O₃ by 0.42 eV on average (at worst 1.15 too low); and 10 loosely measured ones, most in nitrides, by 0.43 eV on average (at worst 1.15 too low). HSE06 did about as well. None was of a halogen or in HfO₂, ZrO₂ or Al₂O₃, and a measured barrier can include trapping or be along a harder direction. The search can miss a lower form or path. A second one, with other random starts and twice the effort, moved 3 of 97 barriers by over 0.1 eV. VASP, on the same structures, came within 0.02 eV of 18 r²SCAN barriers of closed-shell defects in hosts with a gap, on average, and 0.11 at worst.", "migration_barrier_eV": {"r2SCAN": 0.98, "HSE06": 0.97}, "r2SCAN_barrier_is_for_travel": "in all three dimensions, to within about 0.05 eV", "directions": {"about": "These are r²SCAN's as relaxed, and those by extent count from form A. Directions and planes are in the conventional cell, and stand for their equivalents, which together may span more dimensions than one path does. All but the lowest had a lighter search, and so are upper bounds.", "r2SCAN_barriers_by_extent_of_travel_eV": {"within the (0 0 1) plane": 0.96, "in all three dimensions": 0.99}}, "path": {"about": "Structures and energies here are r²SCAN's as relaxed, before the final single points, and energies count from form A. A letter stands for all of a form's copies by symmetry, and a hop may be taken either way. Up to five of the lowest forms are listed, with those on the path. Other atoms than those named may lie well off their sites.", "forms": {"A": {"r2SCAN_energy_eV": 0.0, "is": "Ar between the sites. Nearest to the guest are 4 O at 2.34 to 2.39 Å, 2 La at 2.50 to 2.54 Å and 4 Al at 2.67 to 2.85 Å."}}, "hops": [{"hop": 1, "between": ["A", "A"], "largest_moves": "Ar by 2.6 Å", "r2SCAN_energies_along_it_eV": [0.0, 0.05, 0.15, 0.33, 0.68, 0.96, 0.62, 0.1, 0.0], "is_the_highest": true}], "a_sequence_of_hops_that_repeats": [1, 1], "at_the_highest_saddle": "Nearest to the guest are 1 O at 2.14 Å, 1 Al at 2.24 Å, 4 O at 2.35 to 2.67 Å, 1 La at 2.45 Å and 1 La at 2.67 Å."}, "r2SCAN_as_relaxed_by_sites_in_the_supercell_eV": {"80": 1.05, "270": 0.96, "80, for the larger cell's form and saddle": 1.08}, "structures": {"about": "The cells are the host's r²SCAN ones. The atoms are those within 4.5 Å of the guest, in Å from it, as r²SCAN relaxed them. The saddle needn't lie beside the lowest form.", "space_group": "R-3c (167)", "conventional_cell_ang": [[5.368, 0.0, 0.0], [-2.684, 4.649, 0.0], [0.0, 0.0, 13.11]], "supercell_ang": [[-8.052, -4.649, 13.11], [-8.052, 4.649, -13.11], [0.0, -9.297, -13.11]], "lowest_form": ["Ar 0.00 0.00 0.00", "O -1.67 -0.89 1.38", "O 0.07 -1.86 -1.42", "O 0.19 1.91 1.39", "O 1.81 0.96 -1.23", "La -1.68 1.14 -1.46", "La 1.87 -0.93 1.43", "Al -1.28 -2.35 0.02", "Al -1.28 0.86 2.27", "Al 1.48 -0.74 -2.23", "Al 1.48 2.44 0.02", "O 0.21 -2.85 1.12", "O -0.01 3.00 -1.11", "O -2.50 1.73 1.05", "O 0.12 0.22 -3.22", "O -2.63 -1.57 -1.09", "O 0.08 -0.08 3.26", "O 2.73 -1.61 -1.05", "O 2.88 1.73 1.13", "La -3.95 -0.71 1.13", "La -1.26 -2.26 3.28", "La -1.22 -2.27 -3.29", "O -3.97 0.83 -1.07", "La 1.43 -3.80 -1.09", "O -2.60 0.02 -3.32", "O -1.23 -3.95 -0.96", "O -2.52 -3.23 1.12", "La -1.20 3.92 1.12", "La 1.47 2.38 -3.23", "O -2.69 0.24 3.36", "O -1.21 2.34 3.44", "La 1.43 2.41 3.31", "O 1.46 -2.18 -3.46", "O 2.80 0.12 3.32", "O 4.17 -0.68 1.08", "La 4.15 0.84 -1.10", "O 2.89 -0.05 -3.30", "O 1.62 -2.32 3.39", "O -2.73 3.26 -1.19", "O 1.42 4.07 0.98", "O 2.93 -3.10 1.20", "O 2.72 3.32 -1.11", "O -1.41 2.48 -3.40"], "highest_saddle": ["Ar 0.00 0.00 0.00", "O -0.04 -1.86 1.05", "Al 0.57 0.93 1.96", "O -0.79 2.00 0.96", "La 0.78 0.92 -2.13", "O 1.96 1.41 0.70", "O -1.96 0.70 -1.59", "O -0.91 -1.93 -1.60", "La -2.34 -1.06 0.71", "Al 0.45 -2.69 -0.47", "O 1.77 -1.48 -1.55", "O -0.86 0.12 2.83", "Al -2.12 2.24 -0.46", "O 1.79 -0.22 2.75", "La 3.19 -0.91 0.60", "Al -2.12 -0.89 -2.63", "O -0.81 3.11 -1.58", "O -3.40 1.31 0.61", "O 3.33 0.70 -1.61", "O 2.00 -3.21 0.52", "O 0.84 2.29 3.01", "O -0.68 -0.23 -3.81", "O 1.88 2.97 -1.66", "La 0.58 -2.50 2.95", "La 0.56 3.86 0.61", "Al 3.23 2.24 -0.47", "O -0.88 -3.88 0.30", "O -3.57 -1.53 -1.56", "O -2.05 -2.46 2.77", "La -2.19 2.27 2.83", "Al 3.24 -0.91 -2.67", "O 2.02 0.04 -3.90", "O 0.78 -4.02 -1.69", "La 0.53 -2.46 -3.73"]}, "warnings_in_any_run_including_those_set_aside": {"cutoff_below_recommended": "The cutoff of 420 eV is below the recommended 510 eV.", "neb_end_point": "The last end point has a residual force of 0.064 eV/Å, so the barrier from this end point is underestimated.", "lost_moment": "An atom or the cell lost its initial magnetic moment."}, "run_times": ["a first look at one charge, with several r²SCAN relaxations side by side, in our DFT code (81 atoms): 166 s on 16 vCPUs (AMD EPYC).", "a stretch of the search, which is many r²SCAN relaxations and elastic bands, in our DFT code, 2 runs (81 to 271 atoms): 2,484 to 2,898 s each on 16 vCPUs (AMD EPYC).", "r²SCAN single point, in our DFT code, 2 runs (81 atoms): 17 s each on 16 vCPUs (AMD EPYC).", "r²SCAN single point, at the higher cutoff and on the finer mesh, in our DFT code, 4 runs (271 atoms): 93 to 101 s each on 16 vCPUs (AMD EPYC).", "relaxations in r²SCAN and then in HSE06, in our DFT code (81 atoms): 87 s on 16 vCPUs (AMD EPYC).", "elastic bands in r²SCAN and then in HSE06, with their ends' relaxations, in our DFT code, 3 runs (81 atoms): 572 to 579 s each on 16 vCPUs (AMD EPYC).", "HSE06 single point, in our DFT code (81 atoms): 75 s on 16 vCPUs (AMD EPYC).", "r²SCAN single points that test a closed shell against spin-polarised states, in our DFT code, 3 runs (81 to 271 atoms): 54 to 272 s each on 16 vCPUs (AMD EPYC)."]}